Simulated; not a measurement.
{"formula": "CsCdCl3", "space_group": "Pm-3m", "property": "phonon spectrum", "method": {"name": "harmonic phonons by finite displacements in r²SCAN+rVV10", "program": "The DFT code for the forces and phonopy 4.13 for the interpolation, with our own scripts for the force constants and sums", "known_error": "In our tests of r²SCAN on insulators without moments, the highest optical frequency at Γ, without any longitudinal shift, was typically 1.3% from the measured one (91 crystals) and the entropy at 298 K 1.2% (62), with nine in ten within about 6 and 4%, but one soft polar mode was 30% too low."}, "notes": ["The force constants are from frozen waves at 10 distinct wavevectors, on a superlattice that is at least 20 Å across.", "The LO–TO splitting is from Born charges and ε∞ found by perturbation theory with r²SCAN.", "The optical frequencies at Γ are without the shift of the longitudinal modes.", "The sums over the modes are given whether or not the crystal survives to each temperature, and leave out anharmonicity and thermal expansion.", "An instability between the calculated wavevectors could be missed, as could a weak one to a uniform strain.", "The Debye temperature is that of a Debye spectrum with the same mean frequency, and can lie far from the usual one, which rests on the sound waves.", "The dispersion's lines are in the reciprocal axes of the conventional cell, and run from Γ up to the wave that doubles the primitive cell. A point with * is interpolated, which is least sure for the lowest branches, and can make a real mode imaginary. At ζ = 0 the longitudinal modes have their shift for that direction.", "The remaining notes are on the crystal's structure and ground state.", "The gap of a halide in r²SCAN+rVV10 is typically 25 to 35% too narrow, by our tests."], "values": {"has_imaginary_modes": false, "highest_frequency_cm-1": 301, "optical_frequencies_at_gamma_cm-1": [55, 55, 55, 88, 88, 88, 90, 90, 90, 246, 246, 246], "highest_longitudinal_frequency_at_gamma_cm-1": 280, "frequencies_at_zone_boundary_cm-1": {"R": [39, 39, 39, 52, 52, 52, 127, 127, 127, 136, 136, 136, 150, 150, 301], "M": [43, 50, 54, 54, 59, 97, 97, 99, 99, 134, 136, 136, 151, 245, 282], "X": [46, 46, 49, 49, 63, 89, 89, 93, 97, 97, 112, 143, 246, 246, 254]}, "dispersion_cm-1": {"(ζ, 0, 0)": {"ζ = 0": [0, 0, 0, 55, 55, 55, 88, 88, 88, 90, 90, 135, 246, 246, 280], "ζ = 1/8*": [15, 15, 30, 55, 55, 65, 89, 89, 89, 91, 91, 134, 246, 246, 277], "ζ = 1/4": [29, 29, 48, 54, 54, 89, 89, 89, 91, 93, 93, 133, 246, 246, 269], "ζ = 3/8*": [39, 39, 52, 52, 59, 89, 89, 93, 96, 96, 108, 137, 246, 246, 259], "ζ = 1/2": [46, 46, 49, 49, 63, 89, 89, 93, 97, 97, 112, 143, 246, 246, 254]}, "(ζ, ζ, 0)": {"ζ = 0": [0, 0, 0, 55, 55, 55, 88, 88, 88, 90, 90, 135, 246, 246, 280], "ζ = 1/8*": [21, 24, 39, 55, 64, 66, 85, 90, 91, 91, 93, 134, 237, 246, 281], "ζ = 1/4": [39, 39, 54, 55, 72, 86, 89, 93, 93, 103, 104, 134, 211, 245, 282], "ζ = 3/8*": [47, 48, 55, 57, 58, 93, 96, 96, 98, 123, 125, 136, 174, 245, 282], "ζ = 1/2": [43, 50, 54, 54, 59, 97, 97, 99, 99, 134, 136, 136, 151, 245, 282]}, "(ζ, ζ, ζ)": {"ζ = 0": [0, 0, 0, 55, 55, 55, 88, 88, 88, 90, 90, 135, 246, 246, 280], "ζ = 1/8*": [28, 28, 45, 65, 65, 65, 83, 87, 87, 97, 97, 134, 237, 237, 285], "ζ = 1/4": [43, 43, 54, 69, 70, 70, 100, 100, 100, 112, 112, 131, 210, 210, 293], "ζ = 3/8*": [49, 49, 50, 53, 55, 55, 122, 122, 125, 125, 125, 130, 172, 172, 299], "ζ = 1/2": [39, 39, 39, 52, 52, 52, 127, 127, 127, 136, 136, 136, 150, 150, 301]}}, "density_of_states": {"bin_width_cm-1": 20, "percent_of_modes": [0, 3, 23, 11, 17, 13, 12, 1, 2, 2, 3, 4, 3, 1, 5, 0]}, "mean_frequency_cm-1": 114, "mean_frequency_by_element_cm-1": {"Cs": 53, "Cd": 108, "Cl": 136}, "debye_temperature_of_the_mean_frequency_K": 219, "widest_gap_cm-1": 8, "branch_groups": [{"branches": 12, "range_cm-1": [0, 143], "kinetic_energy_percent": {"Cl": 52, "Cs": 25, "Cd": 23}}, {"branches": 2, "range_cm-1": [150, 246], "kinetic_energy_percent": {"Cl": 91}}, {"branches": 1, "range_cm-1": [254, 301], "kinetic_energy_percent": {"Cl": 94}}], "zero_point_energy_meV_per_atom": 21.2, "vibrational_free_energy_meV_per_atom": {"50 K": 20, "100 K": 12, "200 K": -17, "298 K": -58, "600 K": -226, "1000 K": -510}, "vibrational_entropy_J_per_K_mol_atoms": {"50 K": 8.5, "100 K": 19.9, "200 K": 35.0, "298 K": 44.4, "600 K": 61.6, "1000 K": 74.2}, "isochoric_heat_capacity_J_per_K_mol_atoms": {"50 K": 13.0, "100 K": 19.6, "200 K": 23.2, "298 K": 24.1, "600 K": 24.7, "1000 K": 24.9}, "isochoric_specific_heat_at_298_K_J_per_g_K": 0.343, "mean_on_site_force_constant_N_per_m": {"Cs": 24, "Cd": 93, "Cl": 50}, "rms_displacement_along_one_axis_at_298_K_Å": {"Cs": 0.153, "Cd": 0.105, "Cl": 0.159}, "rms_displacement_along_one_axis_at_0_K_Å": {"Cs": 0.051, "Cd": 0.041, "Cl": 0.068}}, "structure": {"cell": {"a": 5.218}, "sites": [["Cs", "1a", 0, 0, 0], ["Cd", "1b", 0.5, 0.5, 0.5], ["Cl", "3c", 0, 0.5, 0.5]], "relaxed_in": "r²SCAN+rVV10", "starting_structure": "a calculated one from the Materials Project"}, "ground_state": {"method": "r²SCAN+rVV10", "program": "dft", "energy_above_hull_meV_per_atom": 0, "magnetic_order": "none"}, "notes_on_the_results": {"notes": ["The zone's boundary is listed only where a wave doubles the cell. The softest mode there has 100% of its kinetic energy on Cl. Cl moves furthest."]}, "run_times": {"this_property": ["r²SCAN+rVV10 single point, 10 runs: from 8 s (5 atoms, 128 k-points) to 26 s (10 atoms, 64 k-points) on 4 vCPUs (AMD EPYC), summing to 3.1 min.", "r²SCAN+rVV10 single point, 15 runs (20 atoms, 32 k-points): 10 to 16 s each on 16 vCPUs (AMD EPYC), summing to 3.2 min.", "r²SCAN DFPT permittivity and Born charges with their ground state (5 atoms, 54 k-points, further k-points of its own for the field's response): 15 s on 4 vCPUs (AMD EPYC).", "phonopy, phonon spectrum and thermal properties from given force constants (5 atoms): 2 s on 4 vCPUs (AMD EPYC).", "phonopy, phonon density of states from given force constants (5 atoms): 3 s on 4 vCPUs (AMD EPYC).", "phonopy, phonon dispersion from given force constants (5 atoms): 2 s on 4 vCPUs (AMD EPYC).", "Together these used 66 vCPU-minutes."]}}